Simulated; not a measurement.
{"formula": "YCuSe2", "space_group": "P3m1", "property": "second-order optical susceptibility", "method": {"name": "r²SCAN perturbation theory to third order, for the electrons at low frequency with the ions held", "program": "The DFT code, with our own scripts for the figures over directions", "known_error": "In our tests on CdTe, ZnGeP₂, GaAs and ZnO, whose gaps in r²SCAN are under 1.5 eV, the largest entries were 1.2, 1.2, 1.35 and 3.2 times those measured with infrared light (ZnO's by Zu et al., arXiv:2304.14532), and a smaller entry was far rougher."}, "notes": ["The response has local fields but no excitons, and keeps r²SCAN's own gap, which is about 1.4 eV on its k-mesh, though a mesh can miss the band edges.", "d is half of χ⁽²⁾, in Voigt's notation with x along a and z along c. Symmetry, and Kleinman's at low frequency, gives the entries that aren't listed, and all change sign in the inverted crystal.", "A powder's d is Kurtz and Perry's root mean square over orientations, which ignores phase matching. The largest d is a size, without its sign.", "Copper's filled 3d levels lie too high in r²SCAN, which often makes the gap far too narrow, so the electrons' response may be several times too large.", "The remaining notes are on the crystal's structure and ground state.", "r²SCAN puts Cu's and Ag's filled d levels too high, so such a compound's gap is typically 0.6 to 1.1 eV too narrow, and can close."], "caution": "The crystal's structure or ground state is in some doubt; see the notes after the results.", "structure": {"cell": {"a": 4.08, "c": 6.404}, "sites": [["Y", "1a", 0, 0, 0], ["Cu", "1b", "1/3", "2/3", 0.3844], ["Se", "1b", "1/3", "2/3", 0.7628], ["Se", "1c", "2/3", "1/3", 0.2737]], "relaxed_in": "r²SCAN", "starting_structure": "a calculated one from the Materials Project"}, "values": {"powder_d_pm_per_V": 24.6, "largest_d_with_pump_and_harmonic_polarised_alike_pm_per_V": 52.3, "light_polarised_for_that_d": "along c", "d_pm_per_V": {"d33": -52.3, "d22": 17.5, "d31": 3.54}, "refractive_indices_for_light_polarised": {"across c": 2.947, "along c": 2.888}, "miller_ratio_pm_per_V": 0.057}, "ground_state": {"method": "r²SCAN", "program": "dft", "energy_above_hull_meV_per_atom": 12, "magnetic_order": "none"}, "notes_on_the_results": {"notes": ["Miller's ratio is the powder's d over the cube of the mean linear susceptibility. The run bounds its own numerical error at 0.02 pm/V in an entry of d.", "The remaining notes are on the crystal's structure and ground state.", "Another structure of this formula, one built by analogy with a form of CuScSe₂, in space group C2/m, lies 9 meV per atom below the crystal."]}, "run_times": {"this_property": ["r²SCAN DFPT Raman tensors and χ⁽²⁾ with their ground state (4 atoms, 144 k-points, 486-point k-mesh for the density and further k-points of its own for the field's response): 95 s on 16 vCPUs (Intel Xeon)."]}}